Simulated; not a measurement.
{"formula": "K4Pa3UN8", "space_group": "R-3m", "property": "orbital make-up of the electronic states", "method": {"name": "r²SCAN, with Löwdin's projections of the states", "program": "our DFT code", "known_error": "In our tests on 61 crystals, our DFT code and VASP agreed within 0.05 eV on a centre and 1 point on a share nine times in ten, but another choice of orbitals often changes a share by 10 to 60% of itself, and typically moves a centre by 0.1 eV, or by 0.3 for an early metal's d and 0.7 for a metal's p."}, "notes": ["Our DFT code projects the states on free atoms' orbitals, made orthogonal by Löwdin's method, and our own script averages over energy, so counts and shares are approximate.", "A shell's centre is the mean energy of the middle 80% of its filled states, over all its element's atoms, and its marks are the means around their 10% and 90% points. Its count includes its share of the bonds, so a formally empty shell has one too.", "What a shell has below the lowest energy that is counted, as in the 2s bands of N, O and F, is left out, so its count can be short.", "Energies are from the valence-band top, and states are counted down to −12 eV, or −17 for K 3p. A shell may have gaps between its marks, so its centre is a mean and needn't be a level. Weight in a distant band can pull a mark far out, and the centre too.", "In reality the 5f states of Pa and U are much changed by spin–orbit coupling and by correlation, which are left out, so their figures are only a rough guide.", "The shares of the highest filled and the lowest empty state are means over any states that are degenerate with them. Those within 0.3 eV can differ, since a flatter band nearby can outweigh that state.", "The rest of the states lies in shells that aren't named, such as most elements' outer s, or in no orbital, as between the atoms. Most metals' empty p shells aren't projected on, so their neighbours' counts and shares take in part of that weight.", "The d shells of Pa and U are wide enough to take in part of the neighbours' states, so their weight in the filled states can be too high.", "The remaining notes are on the crystal's structure and ground state.", "Few compounds of Pa have been made, so a missing competing phase is likelier than usual.", "A partly filled 5f shell has several states in r²SCAN, and a calculation can end in one that is up to 0.1 eV per atom above the lowest, with another gap and another ranking of the magnetic orders. In our tests against measurement, r²SCAN bound U₂N₃ too strongly, by 0.12 to 0.15 eV per atom, though it had UN's formation energy right.", "The ground state's moments on uranium are the spins alone, without the orbital moments that spin–orbit coupling brings. The real moments on uranium, and their order, may be quite different, or they may vanish.", "r²SCAN puts the filled 5f levels of uranium too high and the empty ones too low, so the real gap may be much wider than r²SCAN's.", "With spin–orbit coupling a gap in r²SCAN is usually too narrow, so it needn't be nearer the real one than the gap without.", "r²SCAN can choose the wrong magnetic order, or give one to a crystal that really has none."], "structure": {"cell": {"a": 7.17, "c": 19.137}, "sites": [["K", "3a", 0, 0, 0], ["K", "9e", 0.5, 0, 0], ["Pa", "9d", 0.5, 0, 0.5], ["U", "3b", 0, 0, 0.5], ["N", "6c", 0, 0, 0.2202], ["N", "18h", 0.1652, 0.8348, 0.5537]], "relaxed_in": "r²SCAN", "starting_structure": "a calculated one from the Alexandria database"}, "values": {"filled_shells": {"K 3p": {"electrons_per_atom": 6.0, "centre_eV": -15.05, "lower_mark_eV": -15.4, "upper_mark_eV": -14.8}, "Pa 6d": {"electrons_per_atom": 1.9, "centre_eV": -3.3, "lower_mark_eV": -4.5, "upper_mark_eV": -1.9}, "Pa 5f": {"electrons_per_atom": 1.5, "centre_eV": -2.12, "lower_mark_eV": -3.7, "upper_mark_eV": -1.4}, "U 6d": {"electrons_per_atom": 1.8, "centre_eV": -3.26, "lower_mark_eV": -4.5, "upper_mark_eV": -1.9}, "U 5f": {"electrons_per_atom": 2.7, "centre_eV": -1.36, "lower_mark_eV": -3.0, "upper_mark_eV": 0.0}, "N 2p": {"electrons_per_atom": 3.9, "centre_eV": -2.62, "lower_mark_eV": -4.0, "upper_mark_eV": -1.5}}, "shares_within_0.3_eV_of_the_valence_band_top_percent": {"U 5f": 93, "N 2p": 3, "Pa 5f": 2, "the rest": 2}, "shares_within_0.3_eV_of_the_conduction_band_bottom_percent": {"Pa 5f": 48, "U 5f": 33, "Pa 6d": 7, "N 2p": 3, "U 6d": 1, "the rest": 8}, "shares_of_the_highest_filled_state_percent": {"U 5f": 92, "N 2p": 4, "Pa 5f": 2, "the rest": 2}, "shares_of_the_lowest_empty_state_percent": {"Pa 5f": 74, "U 5f": 9, "N 2p": 1, "the rest": 15}}, "ground_state": {"method": "r²SCAN", "program": "our DFT code", "energy_above_hull_meV_per_atom": 0, "magnetic_order": "antiferromagnetic"}, "notes_on_the_results": {"notes": ["The highest energy at which K 3p holds most of the states is −14.78 eV, and the next band begins 0.30 eV above that.", "The remaining notes are on the crystal's structure and ground state.", "The spins lie 7.2 Å or more apart and hardly couple, so they would be paramagnetic at all but the lowest temperatures."]}, "run_times": {"this_property": ["Our DFT code, r²SCAN single point with density of states (32 atoms, 48 k-points, 384-point k-mesh for the density of states, spin-polarised): 5.9 min on 16 vCPUs (Intel Xeon)."]}}